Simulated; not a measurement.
{"material": "amorphous SiO₂/largely crystalline HfO₂ with an oxide layer of 50% Li and 50% Ta", "family": "dipole layers between amorphous silica and largely crystalline hafnia", "design": {"dopant": "Li", "codopant": "Ta", "share": 50}, "added_cations_1e14_per_cm2": {"Li": 3.63, "Ta": 3.63}, "method": "Learned potentials made this structure. NEP89 quenched the two films, and PET-MAD relaxed them, and then, with every mass set to 25 u, melted the middle of the stack at 5000 K, held it at 3200 K for 4.5 ps, cooled it to 1400 K in 9 ps and then to 100 K, and relaxed it. r²SCAN at 500 eV (PAW, Γ point, dipole correction) then relaxed it for up to 12 steps, towards 0.12 eV/Å. Atoms tagged 0 stayed where the potentials put them, and those tagged 2 moved as one body. The undoped stacks' and crystalline oxides' values were calculated beforehand in the DFT code, with the same PAW files. A threshold shift is the vacuum step of a blank, which is the same stack with a layer of HfO₂, less this stack's.", "check_against_measurements": "This method missed its check: for six elements, differences between mean shifts were 0.32 V off, where 0.25 was allowed and predicting no change gives 0.44. That supports a large change's direction, and not its size. The other quantities are unchecked. No measured shift was compared for Li.", "limits": "There is no silicon channel, gate metal or fixed charge, and the layer was put at the interface by hand. The potentials have no explicit long-range electrostatics. PET-MAD's energies favour large dipoles more than r²SCAN's do, so it probably exaggerates differences between layers. The slab's free faces can set its gap. The melt's height is fixed by an assumed volume for each oxide, which the added thickness mostly repeats.", "note": "This is one small glass. Its step scatters from glass to glass by 0.6 to 1.2 V, depending on the layer, so only the mean of many is a prediction. A state's shares are as the DFT code divides it among the atoms, and another division would give other shares.", "zero_of_the_shifts": "The blank only adds HfO₂ to HfO₂, which should shift nothing, yet its vacuum step lies 0.26 ± 0.05 V from that of the stack with no layer, for an unknown cause. So the zero of these shifts is unsure by about that much, and those from the blank were mostly more negative than the measured ones.", "threshold_shift_of_all_cells_V": {"mean": -0.584, "standard_error": 0.069, "cells": 128, "mean_from_the_stack_with_no_layer": -0.319}, "r2SCAN": {"vacuum_step_hafnia_less_silica_eV": -0.786, "slab_gap_eV": 4.075, "highest_filled_state_shares": {"O": 0.92, "Si": 0.05, "Hf": 0.0, "Li": 0.03, "Ta": 0.0}, "lowest_empty_state_shares": {"O": 0.37, "Si": 0.0, "Hf": 0.45, "Li": 0.0, "Ta": 0.17}, "threshold_shift_V": -0.854, "largest_force_left_eV_per_angstrom": 0.101, "dopants": {"Li": {"effective_coordination_number": 2.98, "oxygen_bond_angstrom": 1.949, "share_of_its_oxygens_on_Si": 0.64, "share_of_its_oxygens_on_Hf": 0.21}, "Ta": {"effective_coordination_number": 4.63, "oxygen_bond_angstrom": 1.915, "share_of_its_oxygens_on_Si": 0.32, "share_of_its_oxygens_on_Hf": 0.53}}, "Si_O_Si_bridges": 44, "oxygens_on_one_Si": 8, "O_O_bonds": 0}, "HSE06_on_that_structure": {"vacuum_step_hafnia_less_silica_eV": -0.871, "slab_gap_eV": 5.24}, "structure_from_the_learned_potentials": {"cell_angstrom": [10.5, 10.5, 28.0], "elements": "O O Si O Si O Si O O O O Si O Si O O Si O O O O O O Si O O O O Si O O O Si Si Si O O Si O O Si O Si O O Si Si O O Si O Si Si O Si Si O O O O O O O O O O O Si O O Si Si O O Hf Hf O O O Hf Hf O O O O Hf Hf O Hf O Hf Hf O O O O O O O Hf Hf O O O O O O O O O Hf Hf O O O Hf Hf O O Hf O Hf O O O O Hf O Hf Hf O Hf Hf O O O O O Hf O Hf O O O O Li Li O Li O O O Ta O Ta Ta O O O O O Ta O Li", "tags": "00001100111011010101000000110000100001011011001110101111010001100100101011122122111212212221211121221111211112211212122221222111222112221212122111111111111111111111", "positions_angstrom": [[2.664, 7.051, 7.287], [5.564, 3.476, 7.758], [6.219, 0.589, 6.788], [2.446, 10.055, 8.698], [5.737, 4.848, 13.098], [6.337, 10.155, 9.934], [6.163, 3.412, 6.257], [1.375, 8.033, 5.254], [8.596, 8.267, 14.155], [6.859, 6.843, 9.952], [9.64, 8.366, 11.275], [8.824, 4.387, 7.076], [5.461, 5.956, 11.92], [5.539, 2.421, 11.183], [7.292, 1.156, 7.9], [0.184, 5.774, 11.244], [5.41, 6.345, 5.764], [4.203, 7.006, 9.709], [6.736, 7.254, 5.455], [0.554, 10.159, 10.099], [0.376, 8.959, 7.505], [8.032, 5.595, 7.755], [9.531, 3.603, 8.316], [0.558, 3.048, 8.338], [3.46, 4.846, 8.336], [6.916, 9.828, 6.053], [7.137, 5.07, 13.87], [6.944, 2.159, 10.381], [0.179, 8.973, 5.907], [4.008, 6.889, 5.07], [3.392, 2.081, 8.358], [5.607, 4.732, 5.44], [1.204, 4.41, 11.17], [7.649, 8.38, 6.246], [3.836, 6.4, 8.214], [9.908, 4.815, 5.935], [5.872, 1.86, 5.791], [9.746, 10.004, 11.016], [5.21, 6.528, 7.363], [1.282, 7.767, 9.785], [0.667, 4.408, 14.074], [7.77, 8.082, 7.856], [5.493, 7.098, 10.782], [9.457, 6.798, 9.271], [9.162, 8.438, 5.608], [3.307, 0.58, 7.736], [7.953, 6.81, 8.773], [1.095, 3.347, 15.227], [5.019, 10.267, 14.935], [0.934, 4.253, 5.829], [2.639, 4.999, 11.204], [4.21, 3.451, 8.622], [7.352, 0.849, 9.501], [7.095, 10.23, 12.628], [1.131, 9.207, 8.938], [5.948, 10.049, 11.521], [0.987, 2.714, 5.208], [4.613, 3.269, 10.18], [1.383, 4.032, 7.359], [1.86, 5.415, 5.196], [4.829, 0.07, 7.484], [0.947, 3.314, 9.916], [8.756, 0.286, 10.004], [2.594, 0.757, 6.281], [7.766, 3.491, 6.276], [1.736, 5.616, 14.122], [0.278, 0.039, 5.4], [2.464, 6.873, 5.667], [5.295, 8.533, 11.538], [0.528, 1.597, 7.589], [10.398, 7.153, 10.487], [1.073, 1.298, 6.06], [7.448, 5.359, 17.002], [4.484, 4.986, 14.146], [8.736, 5.185, 18.674], [2.371, 8.728, 22.509], [0.9, 8.731, 21.116], [10.165, 10.37, 15.199], [8.871, 8.739, 20.909], [2.373, 1.726, 22.509], [8.74, 8.603, 18.792], [9.561, 10.45, 19.234], [7.58, 6.87, 19.02], [1.225, 10.48, 22.93], [2.379, 0.074, 15.56], [2.372, 5.224, 22.507], [10.288, 3.478, 21.394], [2.216, 8.47, 16.972], [7.625, 5.23, 22.493], [3.67, 6.977, 22.879], [5.035, 6.979, 21.404], [3.529, 1.623, 18.819], [3.669, 10.478, 22.884], [7.566, 3.569, 19.042], [10.169, 8.589, 17.326], [2.371, 3.418, 18.328], [8.872, 1.729, 20.911], [9.044, 3.214, 16.759], [0.904, 5.227, 21.11], [5.033, 10.478, 21.406], [3.498, 5.16, 18.737], [7.143, 8.85, 17.509], [4.58, 9.27, 17.229], [0.242, 1.547, 17.54], [3.617, 8.732, 20.923], [10.36, 5.366, 17.308], [10.073, 6.99, 19.278], [4.732, 3.414, 19.311], [8.622, 2.361, 13.951], [6.147, 8.73, 21.11], [5.036, 3.478, 21.403], [0.668, 3.489, 17.147], [10.14, 3.553, 19.232], [6.149, 1.727, 21.117], [2.309, 6.923, 19.111], [10.29, 6.979, 21.392], [3.419, 8.838, 18.83], [8.922, 6.982, 22.862], [6.479, 10.477, 22.928], [7.624, 8.73, 22.495], [8.875, 5.231, 20.908], [6.148, 6.867, 17.501], [1.225, 3.479, 22.93], [8.92, 10.482, 22.872], [3.621, 1.726, 20.923], [4.788, 1.7, 17.284], [0.82, 10.262, 16.794], [2.484, 5.698, 16.769], [7.627, 1.728, 22.499], [10.287, 10.482, 21.396], [3.669, 3.474, 22.879], [6.173, 0.066, 16.806], [8.978, 1.876, 18.727], [6.149, 5.23, 21.109], [6.48, 3.482, 22.924], [1.227, 6.976, 22.925], [4.822, 7.062, 19.096], [8.92, 3.48, 22.864], [0.938, 7.0, 17.691], [3.621, 5.225, 20.923], [6.142, 3.325, 17.63], [0.903, 1.73, 21.114], [6.481, 6.981, 22.923], [7.244, 1.311, 17.95], [4.784, 7.216, 15.882], [10.069, 2.04, 12.814], [8.553, 6.451, 13.902], [3.013, 7.858, 14.244], [6.169, 1.036, 13.96], [6.493, 3.048, 15.665], [0.688, 3.652, 12.58], [9.797, 0.186, 12.458], [8.687, 10.035, 14.07], [4.991, 5.049, 17.434], [8.175, 3.69, 15.064], [3.634, 9.204, 15.498], [4.703, 10.467, 19.377], [2.24, 0.035, 18.563], [5.012, 0.934, 11.712], [7.447, 0.236, 15.312], [5.744, 3.321, 12.509], [3.345, 6.15, 15.065], [9.675, 4.952, 14.426], [2.696, 6.745, 10.938]]}, "structure_after_r2SCAN": {"cell_angstrom": [10.5, 10.5, 28.0], "elements": "O O Si O Si O Si O O O O Si O Si O O Si O O O O O O Si O O O O Si O O O Si Si Si O O Si O O Si O Si O O Si Si O O Si O Si Si O Si Si O O O O O O O O O O O Si O O Si Si O O Hf Hf O O O Hf Hf O O O O Hf Hf O Hf O Hf Hf O O O O O O O Hf Hf O O O O O O O O O Hf Hf O O O Hf Hf O O Hf O Hf O O O O Hf O Hf Hf O Hf Hf O O O O O Hf O Hf O O O O Li Li O Li O O O Ta O Ta Ta O O O O O Ta O Li", "tags": "00001100111011010101000000110000100001011011001110101111010001100100101011122122111212212221211121221111211112211212122221222111222112221212122111111111111111111111", "positions_angstrom": [[2.664, 7.051, 7.287], [5.564, 3.476, 7.758], [6.219, 0.589, 6.788], [2.446, 10.055, 8.698], [5.574, 4.816, 13.026], [6.224, 10.131, 9.853], [6.163, 3.412, 6.257], [1.375, 8.033, 5.254], [8.421, 8.281, 14.09], [6.854, 6.838, 9.952], [9.659, 8.314, 11.27], [8.824, 4.387, 7.076], [5.356, 5.914, 11.836], [5.491, 2.38, 11.152], [7.292, 1.156, 7.9], [0.205, 5.735, 11.161], [5.41, 6.345, 5.764], [4.172, 7.018, 9.691], [6.736, 7.254, 5.455], [0.528, 10.152, 10.088], [0.376, 8.959, 7.505], [8.032, 5.595, 7.755], [9.531, 3.603, 8.316], [0.558, 3.048, 8.338], [3.46, 4.846, 8.336], [6.916, 9.828, 6.053], [6.968, 5.088, 13.783], [6.915, 2.084, 10.398], [0.179, 8.973, 5.907], [4.008, 6.889, 5.07], [3.392, 2.081, 8.358], [5.607, 4.732, 5.44], [1.201, 4.366, 11.136], [7.649, 8.38, 6.246], [3.836, 6.4, 8.214], [9.908, 4.815, 5.935], [5.872, 1.86, 5.791], [9.706, 9.943, 10.976], [5.21, 6.528, 7.363], [1.3, 7.764, 9.768], [0.498, 4.389, 13.951], [7.77, 8.082, 7.856], [5.463, 7.086, 10.744], [9.467, 6.809, 9.235], [9.162, 8.438, 5.608], [3.307, 0.58, 7.736], [7.953, 6.81, 8.77], [0.92, 3.332, 15.099], [4.767, 10.283, 14.698], [0.934, 4.253, 5.829], [2.643, 4.934, 11.206], [4.21, 3.451, 8.622], [7.306, 0.788, 9.486], [6.988, 10.253, 12.503], [1.13, 9.206, 8.935], [5.825, 10.034, 11.436], [0.987, 2.714, 5.208], [4.62, 3.285, 10.166], [1.383, 4.032, 7.359], [1.86, 5.415, 5.196], [4.829, 0.07, 7.484], [0.97, 3.269, 9.895], [8.682, 0.131, 9.936], [2.594, 0.757, 6.281], [7.766, 3.491, 6.276], [1.518, 5.633, 13.965], [0.278, 0.039, 5.4], [2.464, 6.873, 5.667], [5.228, 8.507, 11.508], [0.528, 1.597, 7.589], [10.419, 7.13, 10.45], [1.073, 1.298, 6.06], [7.212, 5.345, 16.792], [4.297, 4.956, 14.03], [8.478, 5.186, 18.468], [2.086, 8.729, 22.282], [0.616, 8.732, 20.888], [9.914, 10.49, 15.086], [8.586, 8.74, 20.681], [2.088, 1.727, 22.281], [8.467, 8.604, 18.564], [9.286, 10.439, 19.007], [7.302, 6.862, 18.812], [0.94, 10.48, 22.702], [2.111, 0.064, 15.346], [2.087, 5.225, 22.279], [10.004, 3.478, 21.166], [1.962, 8.455, 16.749], [7.34, 5.23, 22.266], [3.385, 6.978, 22.652], [4.75, 6.979, 21.176], [3.267, 1.627, 18.604], [3.384, 10.478, 22.657], [7.303, 3.569, 18.819], [9.907, 8.588, 17.113], [2.123, 3.425, 18.149], [8.587, 1.729, 20.684], [8.808, 3.168, 16.566], [0.619, 5.228, 20.883], [4.748, 10.479, 21.179], [3.248, 5.178, 18.516], [6.852, 8.844, 17.308], [4.287, 9.315, 16.999], [0.018, 1.544, 17.39], [3.332, 8.733, 20.696], [10.113, 5.35, 17.111], [9.791, 6.992, 19.05], [4.483, 3.418, 19.083], [8.433, 2.307, 13.759], [5.862, 8.73, 20.883], [4.751, 3.478, 21.176], [0.426, 3.472, 17.001], [9.867, 3.553, 19.017], [5.864, 1.727, 20.889], [2.024, 6.928, 18.908], [10.005, 6.979, 21.165], [3.156, 8.831, 18.602], [8.637, 6.982, 22.634], [6.194, 10.477, 22.701], [7.339, 8.73, 22.268], [8.59, 5.231, 20.681], [5.912, 6.846, 17.291], [0.94, 3.479, 22.703], [8.635, 10.482, 22.644], [3.336, 1.726, 20.695], [4.514, 1.714, 17.062], [0.587, 10.258, 16.629], [2.255, 5.713, 16.589], [7.342, 1.728, 22.272], [10.002, 10.482, 21.169], [3.384, 3.475, 22.652], [5.892, 0.074, 16.616], [8.709, 1.863, 18.508], [5.864, 5.23, 20.882], [6.195, 3.483, 22.697], [0.942, 6.976, 22.697], [4.545, 7.056, 18.853], [8.635, 3.481, 22.637], [0.671, 7.0, 17.476], [3.336, 5.225, 20.696], [5.881, 3.315, 17.416], [0.618, 1.73, 20.887], [6.196, 6.981, 22.696], [6.968, 1.317, 17.744], [4.547, 7.259, 15.689], [10.022, 1.975, 12.779], [8.391, 6.452, 13.859], [2.818, 7.835, 14.011], [5.956, 1.11, 13.85], [6.282, 2.993, 15.449], [0.588, 3.601, 12.488], [9.691, 0.159, 12.393], [8.477, 10.05, 13.954], [4.736, 5.047, 17.196], [7.976, 3.633, 14.874], [3.387, 9.215, 15.263], [4.451, 10.469, 19.145], [1.988, 0.029, 18.357], [4.887, 0.908, 11.622], [7.196, 0.238, 15.158], [5.648, 3.269, 12.492], [3.138, 6.149, 14.898], [9.486, 4.897, 14.251], [2.692, 6.701, 11.004]]}, "run_times": ["melt and quench of 2 cells with the learned potential PET-MAD, 64 runs (164 atoms): 1,994 to 6,087 s each on 4 vCPUs (AMD EPYC, Intel Xeon).", "r²SCAN relaxation, 128 runs (164 atoms): 133 to 857 s each on 16 vCPUs (AMD EPYC, Intel Xeon).", "HSE06 single point, 4 runs (164 atoms): 592 to 781 s each on 16 vCPUs (AMD EPYC, Intel Xeon)."]}